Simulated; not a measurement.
{"formula": "Fe2CoInN", "space_group": "P4/mmm", "property": "plasma frequency and Fermi velocity", "method": {"name": "r²SCAN", "program": "The DFT code and BoltzTraP2 26.3.1", "known_error": "In our tests on 28 metals, its plasma frequencies missed the measured ones by 13% in the median and were mostly too high, most of all in the magnets Fe and FeSn, at 1.7 and 2.6 times the measured."}, "notes": ["BoltzTraP2 interpolated the bands from 320 irreducible k-points. The sums over the Fermi surface are at 300 K, without spin–orbit coupling. The plasma frequency is Drude's, unscreened. All electrons are taken to have one mean free path λ, which isn't calculated. Correlations that make electrons heavier are left out.", "These are the figures of the magnetic order that is given, and can change much with that order.", "The remaining notes are on the crystal's structure and ground state.", "r²SCAN can give a metal moments that are too large, or that the real one lacks, and can choose the wrong order."], "structure": {"cell": {"a": 3.852, "c": 3.922}, "sites": [["Fe", "2e", 0, 0.5, 0.5], ["Co", "1a", 0, 0, 0], ["In", "1c", 0.5, 0.5, 0], ["N", "1b", 0, 0, 0.5]], "relaxed_in": "r²SCAN", "starting_structure": "a calculated one from the Alexandria database"}, "values": {"plasma_frequency_eV": 3.29, "rms_fermi_velocity_1e5_m_per_s": 3.34, "resistivity_times_mean_free_path_1e-16_ohm_m2": 18.1, "lowest_plasma_frequency_eV": 2.85, "highest_plasma_frequency_eV": 3.5, "resistivity_times_mean_free_path_along_best_axis_1e-16_ohm_m2": 15.4, "resistivity_times_mean_free_path_along_worst_axis_1e-16_ohm_m2": 27.9, "spin_polarisation_of_current_percent": 35}, "ground_state": {"method": "r²SCAN", "program": "dft", "energy_above_hull_meV_per_atom": 161, "magnetic_order": "ferromagnetic"}, "notes_on_the_results": {"notes": ["The plasma frequency is 3.50 eV in the ab plane and 2.85 along c, with a root mean square of 3.29.", "The resistivity times λ is 15.4 × 10⁻¹⁶ Ω m² in the ab plane and 27.9 along c, with a harmonic mean of 18.1.", "The mean plasma frequency is 2.70 eV for the majority spin and 1.88 eV for the minority spin, which add in squares. In these sums the two spins have 0.10 and 0.34 states per eV and atom, with root-mean-square velocities of 5.78 and 2.17 × 10⁵ m/s. With one relaxation time, the current's spin polarisation is 35%, in favour of the majority spin."]}, "run_times": {"this_property": ["r²SCAN single point with band energies (5 atoms, 1,458 k-points, bands at 128 k-points, spin-polarised): 22 s on 4 vCPUs (AMD EPYC).", "r²SCAN single point with band energies, 2 runs (5 atoms, 1,458 k-points, bands at 320 k-points, spin-polarised): 11 to 13 s each on 16 vCPUs (AMD EPYC).", "BoltzTraP2, band interpolation and Boltzmann transport, 2 runs (5 atoms, 9 bands): 13 s (128 irreducible k-points) and 14 s (320 irreducible k-points) on 4 vCPUs (AMD EPYC).", "Together these used 9.7 vCPU-minutes."]}}